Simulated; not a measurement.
{"formula": "Rb2ZrMo3O12", "space_group": "C2/c", "property": "relaxed structure and formation energy", "method": {"name": "r²SCAN", "program": "dft", "known_error": "On oxides and halides in our tests, it missed measured formation enthalpies by 0.07 eV per atom and volumes by 1% on average. Its competing phases and elements may have used any of our builds. Put on one zero, their energies agreed within 0.13 meV per atom in nine of ten, but about one magnetic run in fifty ended in another state."}, "notes": ["A learned potential took the relaxation's first steps, and DFT finished it. No distortion of lower symmetry was looked for, except any that an order of spins or orbitals brings, so the crystal may be unstable against one.", "The hull is built from a list of measured and predicted phases of these elements, in the same method. Most of those were relaxed by a learned potential and then loosely by DFT, which in a few left the potential's cell as it was.", "In our tests the cohesive energies of 22 transition metals missed by 0.4 eV per atom on average, and a compound carries its elements' errors in proportion.", "A label such as Mo1 counts that element's sites, in the structure's order.", "The formation energy is relative to bcc Rb, ω-Zr (lower in r²SCAN than its usual form), bcc Mo and O₂ molecules.", "In a wide-gap oxide of Ti, V, Nb, Ta, Mo or W, the gap in r²SCAN is typically 0 to 15% below the measured edge of absorption, by our tests."], "values": {"formation_energy_eV_per_atom": -2.462, "energy_above_hull_meV_per_atom": 4, "cohesive_energy_eV_per_atom": 5.69, "band_gap_eV": 4.02, "gap_is_direct": true, "least_direct_gap_eV": 4.02, "density_g_per_cm3": 3.72, "volume_Å3_per_atom": 18.38, "magnetic_order": "none", "dimensions_of_bonding": 3, "is_polar": false, "nearest_neighbours_Å": {"Mo–O": 1.72, "Zr–O": 2.07, "Rb–O": 2.91}, "neighbours": {"Rb": "10 O at 2.91 to 3.28 Å", "Zr": "6 O (2 at 2.07, 2 at 2.09 and 2 at 2.10 Å) [ZrO₆ octahedron]", "Mo1 and Mo2": "4 O at 1.72 to 1.83 Å [MoO₄ tetrahedron, angles 105 to 114°]", "O1, O3 and O4": "1 Mo at 1.81 to 1.83 Å, 1 Zr at 2.07 to 2.10 Å (Mo–O–Zr 134 to 157°) and 1 Rb at 3.16 to 3.27 Å", "O2 and O5": "1 Mo at 1.72 Å and 2 Rb at 2.91 to 3.28 Å", "O6": "1 Mo at 1.72 Å and 3 Rb (1 at 3.10, 1 at 3.26 and 1 at 3.27 Å)"}, "shortest_distances_of_other_pairs_Å": {"Zr–Mo": 3.61, "Rb–Mo": 3.72}, "lowest_mixture_of_other_formulas": [{"formula": "Rb2Mo3O10", "space_group": "C2/c", "share_of_atoms": 0.833, "formation_energy_eV_per_atom": -2.211, "structure_is_from": "the Materials Project"}, {"formula": "ZrO2", "space_group": "P2_1/c", "share_of_atoms": 0.167, "formation_energy_eV_per_atom": -3.742, "structure_is_from": "the Materials Project"}], "energy_above_that_mixture_meV_per_atom": 4}, "structure": {"cell": {"a": 18.729, "b": 6.856, "c": 10.695, "beta": 105.46}, "sites": [["Rb", "8f", 0.166, 0.4519, 0.0571], ["Zr", "4a", 0, 0, 0], ["Mo", "4e", 0, 0.6083, 0.25], ["Mo", "8f", 0.1368, 0.1038, 0.3271], ["O", "8f", 0.0202, 0.2435, 0.8955], ["O", "8f", 0.0759, 0.4639, 0.2538], ["O", "8f", 0.078, 0.1592, 0.4342], ["O", "8f", 0.0858, 0.0824, 0.1568], ["O", "8f", 0.1754, 0.1215, 0.8746], ["O", "8f", 0.211, 0.2607, 0.3475]], "relaxed_in": "r²SCAN", "before_relaxation": {"source": "a calculated one from the Materials Cloud three-dimensional crystals database, as copied in the data set Massive Atomic Diversity", "space_group": "C2/c", "cell": {"a": 18.657, "b": 6.811, "c": 10.712, "beta": 105.67}, "sites": [["Rb", "8f", 0.1671, 0.4505, 0.0577], ["Zr", "4a", 0, 0, 0], ["Mo", "4e", 0, 0.6069, 0.25], ["Mo", "8f", 0.1364, 0.106, 0.3269], ["O", "8f", 0.0195, 0.2444, 0.8955], ["O", "8f", 0.0766, 0.4605, 0.2558], ["O", "8f", 0.0781, 0.1595, 0.4352], ["O", "8f", 0.0857, 0.0839, 0.1561], ["O", "8f", 0.1752, 0.122, 0.874], ["O", "8f", 0.2118, 0.2624, 0.3485]]}}, "notes_on_the_results": {"notes": ["Through its 6 O, Zr shares corners with 6 Mo. Through its 4 O, each Mo shares corners with 2 Zr. That count leaves out Rb.", "Another structure of this formula, one built by analogy with a form of Rb₂ThMo₃O₁₂, in space group C2/c too, lies 1 meV per atom below the crystal, which counts as a tie, and its volume is about 17% smaller.", "No moments survive from a start with parallel spins.", "The band gap is direct, at the zone-boundary point k = (1, 0, 0). The conduction bands are as low at Γ, to within 0.01 eV. Here k is in the reciprocal axes of the conventional cell."]}, "run_times": {"relaxation_and_ground_state": ["The learned potential PET-MAD, first guess at the structure, which DFT may not use (36 atoms): 14 s on 4 vCPUs (AMD EPYC).", "r²SCAN single point, 2 runs (36 atoms): 12 s (16 k-points, spin-polarised) and 17 s (72 k-points) on 16 vCPUs (AMD EPYC).", "r²SCAN relaxation (36 atoms, 16 k-points, 6 steps): 15 s on 16 vCPUs (AMD EPYC).", "r²SCAN single point with band energies, 2 runs (36 atoms, 16 k-points): 11 s (bands at 11 k-points) and 21 s (bands at 51 k-points) on 16 vCPUs (AMD EPYC).", "Together these used 21 vCPU-minutes."]}}